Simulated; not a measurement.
{"formula": "C14H15BrO", "space_group": "P2_1", "property": "orbital make-up of the electronic states", "method": {"name": "r²SCAN+rVV10, with Löwdin's projections of the states", "program": "our DFT code", "known_error": "In our tests on 61 crystals, our DFT code and VASP agreed within 0.05 eV on a centre and 1 point on a share nine times in ten, but another choice of orbitals often changes a share by 10 to 60% of itself, and typically moves a centre by 0.1 eV, or by 0.3 for an early metal's d and 0.7 for a metal's p."}, "notes": ["Our DFT code projects the states on free atoms' orbitals, made orthogonal by Löwdin's method, and our own script averages over energy, so counts and shares are approximate.", "A shell's centre is the mean energy of the middle 80% of its filled states, over all its element's atoms, and its marks are the means around their 10% and 90% points. Its count includes its share of the bonds, so a formally empty shell has one too.", "What a shell has below the lowest energy that is counted, as in the 2s bands of N, O and F, is left out, so its count can be short.", "Energies are from the valence-band top, and states are counted down to −12 eV. A shell may have gaps between its marks, so its centre is a mean and needn't be a level. Weight in a distant band can pull a mark far out, and the centre too.", "The shares of the highest filled and the lowest empty state are means over any states that are degenerate with them. Those within 0.3 eV can differ, since a flatter band nearby can outweigh that state.", "The rest of the states lies in shells that aren't named, such as most elements' outer s, or in no orbital, as between the atoms.", "These states are calculated without spin–orbit coupling, which would split Br 4p.", "The remaining notes are on the crystal's structure and ground state.", "In a crystal of molecules, the gap in r²SCAN+rVV10 was typically 35 to 45% narrower than by G₀W₀ in our tests."], "structure": {"cell": {"a": 6.111, "b": 7.554, "c": 12.719, "beta": 98.12}, "sites": [["C", "2a", 0.0012, 0, 0.3976], ["C", "2a", 0.0534, 0.0098, 0.5076], ["C", "2a", 0.1006, 0.918, 0.2143], ["C", "2a", 0.1404, 0.254, 0.1865], ["C", "2a", 0.1494, 0.423, 0.8255], ["C", "2a", 0.1491, 0.9282, 0.335], ["C", "2a", 0.1862, 0.7434, 0.1796], ["C", "2a", 0.2255, 0.0704, 0.1658], ["C", "2a", 0.2252, 0.0413, 0.0471], ["C", "2a", 0.2556, 0.945, 0.5556], ["C", "2a", 0.2918, 0.7207, 0.0949], ["C", "2a", 0.3193, 0.866, 0.0221], ["C", "2a", 0.3531, 0.8672, 0.3861], ["C", "2a", 0.4074, 0.8736, 0.4958], ["H", "2a", 0.063, 0.5671, 0.4452], ["H", "2a", 0.0297, 0.7727, 0.8512], ["H", "2a", 0.0561, 0.0471, 0.0046], ["H", "2a", 0.1579, 0.5503, 0.6385], ["H", "2a", 0.1462, 0.2801, 0.2713], ["H", "2a", 0.1555, 0.6289, 0.2274], ["H", "2a", 0.1806, 0.4065, 0.9115], ["H", "2a", 0.2225, 0.5487, 0.8066], ["H", "2a", 0.2338, 0.3155, 0.7901], ["H", "2a", 0.2444, 0.3516, 0.1543], ["H", "2a", 0.3188, 0.1456, 0.0143], ["H", "2a", 0.3539, 0.5917, 0.0753], ["H", "2a", 0.3979, 0.062, 0.2039], ["H", "2a", 0.4719, 0.8109, 0.3395], ["H", "2a", 0.4354, 0.3225, 0.4661], ["O", "2a", 0.4073, 0.8431, 0.9419], ["Br", "2a", 0.3245, 0.9482, 0.706]], "relaxed_in": "r²SCAN+rVV10", "starting_structure": "a measured one from the Crystallography Open Database"}, "values": {"filled_shells": {"C 2p": {"electrons_per_atom": 2.9, "centre_eV": -4.46, "lower_mark_eV": -8.8, "upper_mark_eV": -1.2}, "H 1s": {"electrons_per_atom": 0.7, "centre_eV": -5.0, "lower_mark_eV": -9.5, "upper_mark_eV": -2.4}, "O 2p": {"electrons_per_atom": 4.6, "centre_eV": -3.07, "lower_mark_eV": -6.4, "upper_mark_eV": -0.1}, "Br 4p": {"electrons_per_atom": 5.0, "centre_eV": -2.14, "lower_mark_eV": -5.2, "upper_mark_eV": -0.6}}, "shares_within_0.3_eV_of_the_valence_band_top_percent": {"C 2p": 44, "O 2p": 37, "Br 4p": 13, "H 1s": 2, "the rest": 3}, "shares_within_0.3_eV_of_the_conduction_band_bottom_percent": {"C 2p": 73, "O 2p": 18, "H 1s": 3, "the rest": 5}, "shares_of_the_highest_filled_state_percent": {"O 2p": 59, "C 2p": 33, "H 1s": 3, "Br 4p": 1, "the rest": 3}, "shares_of_the_lowest_empty_state_percent": {"C 2p": 72, "O 2p": 18, "H 1s": 4, "Br 4p": 1, "the rest": 6}}, "ground_state": {"method": "r²SCAN+rVV10", "program": "our DFT code", "energy_above_hull_meV_per_atom": 161, "magnetic_order": "none"}, "notes_on_the_results": {"notes": ["The remaining notes are on the crystal's structure and ground state.", "Its volume ends 5% smaller than in the measured structure from which it began. The calculation leaves out thermal and zero-point expansion."]}, "run_times": {"this_property": ["Our DFT code, r²SCAN+rVV10 single point with density of states (62 atoms, 48 k-points, 360-point k-mesh for the density of states): 3.0 min on 16 vCPUs (AMD EPYC)."]}}